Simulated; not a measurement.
{"formula": "GaS", "space_group": "P6_3/mmc", "property": "the elastic constants, and the bulk, shear and Young's moduli", "method": {"name": "small strains, starting from the crystal as relaxed in r²SCAN+rVV10", "program": "our DFT code", "run_in": "r²SCAN+rVV10", "as_run": ["Our DFT code strained the relaxed crystal, in r²SCAN+rVV10."], "by_quantity": ["bulk modulus: r²SCAN+rVV10, Hill's mean"], "in_general": "The cell is strained slightly along each independent direction, its atoms are relaxed, and the elastic constants are read from the stresses, in the ground state's own method and magnetic order. The moduli are Hill's means for a dense polycrystal at 0 K. They say how a perfect crystal gives at first, and nothing of when it yields or breaks. Our DFT code, VASP or ABINIT gives the forces and stresses, and our own scripts fit the constants to them. Outside our DFT code they also relax the atoms, and they correct VASP's stress for its cutoff."}, "notes": ["Our DFT code strained the relaxed crystal, in r²SCAN+rVV10."], "caution": "Some of these results are doubtful; see the notes after them.", "values": {"bulk_modulus_in_GPa": 36, "shear_modulus_in_GPa": 23, "Young's_modulus_in_GPa": 57}, "structure": {"cell": {"a": 3.579, "c": 15.565}, "sites": [["Ga", "4f", "1/3", "2/3", 0.1717], ["S", "4f", "1/3", "2/3", 0.6029]], "relaxed_in": "r²SCAN+rVV10", "starting_structure": "a measured one from the Crystallography Open Database"}, "notes_on_the_results": {"notes": ["Elastic constants in GPa (atoms relaxed under strains of about 1%, x along a and y in the plane of a and b): C₁₁ = 124, C₁₂ = 32.8, C₁₃ = 10.2, C₃₃ = 36.9, C₄₄ = 9.9.", "A polycrystal, by Hill's mean: bulk modulus 36.4 GPa, shear modulus 22.8 GPa, Young's modulus 56.5 GPa, Poisson's ratio 0.24. The crystal is so anisotropic that the mean is only a rough guide, since Reuss's and Voigt's bounds put the bulk modulus between 29.4 and 43.5 GPa and the shear modulus between 17.0 and 28.5 GPa."]}, "run_times": {"this_calculation": ["Our DFT code, r²SCAN+rVV10 relaxation in a fixed cell for the elastic constants, 3 runs (8 atoms, 128 k-points): from 11 s (1 step) to 27 s (4 steps) on 4 vCPUs (Intel Xeon), summing to 62 s.", "Our DFT code, r²SCAN+rVV10 relaxation in a fixed cell for the elastic constants, 2 runs (8 atoms, 128 k-points): 17 s (5 steps) and 19 s (4 steps) on 16 vCPUs (Intel Xeon).", "Together these used 14 vCPU-minutes."]}}